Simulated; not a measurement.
{"film": "amorphous In–Ga oxide (In:Ga = 2:1)", "defect": "one added H", "method": "Plane-wave PAW DFT in VASP 6.6.1, with the potentials In_d, Ga_d_GW, Zn, O and H, at 450 eV, in a periodic amorphous cell of about 72 metal atoms, made self-consistent at the one k-point (¼, ¼, ¼). Each run begins with a rough one in PBEsol, which in a charged cell gives a BRMIX warning, as it starts from neutral atoms. Every run is a single point at a structure that r²SCAN relaxed in our DFT code, in a cell that a learned potential had quenched. A defect's structure is a minimum from a search about one site. It needn't be the lowest there, nor its charge the stable one. The cell has one defect for about 100 O, and a uniform background cancels any charge. Its O are matched to the perfect film's by the least movement, which also names any vacant site, and a distance from the defect is from the nearest of that site and its H. r²SCAN and LAK are meta-GGAs, and HSE06 is a screened hybrid. A quadrupole coupling, as NMR sees it, is C_Q = eQV_zz/h, where V_zz is the largest principal value in size of the electric field gradient at the nucleus, with the atoms at rest and no spin. η is that tensor's asymmetry, from 0 to 1, and near 1 the sign of C_Q means little. Q is 2.85783 for ²H, −25.58 for ¹⁷O, 772 for ¹¹⁵In, 107 for ⁷¹Ga and 122 for ⁶⁷Zn, in mb (Pyykkö, Mol. Phys. 116, 1328, 2018), the last good to 8%. The cores are frozen, so their polarisation is left out. The atoms described are any H, any hydroxyl's O, the nearest metal to any H on metal and, where electrons are trapped, the nearby metal or pair of metals whose spheres gain most s electrons in r²SCAN. Beside an H, those must also match the metals that hold the electrons in our DFT code. If that leaves no O or no metal, the most changed one is added, which is that within 4 Å whose 1s level the defect moves most, up or down. In, Ga and Zn count as bonded to O within 2.65, 2.35 and 2.5 Å, and to H within 2.45, 2.2 and 2.25, and H to O within 1.3.", "film's_making": "The film is modelled by 8 cubic, periodic and stoichiometric cells of 180 atoms, with no surface and no hydrogen of their own. A learned potential cooled each from a melt, at 10 K/ps from 1,900 to 700 K, at no pressure. r²SCAN relaxed the cells to zero pressure, though a cube keeps a shear stress of about 1 GPa, and aged them: it put a vacancy (neutral, and +2) or a proton at each O, or a hydride beside each metal atom, relaxed, undid that and relaxed again, and kept any form that was over 0.04 eV lower with no O–O or metal–metal bond. A wider search can still find lower ones. A sputtered or ALD film isn't made so, and its structure may differ.", "known_errors": "Against PySCF's r²SCAN with all electrons in 11 small molecules, the gradients at In, Ga and Zn were on average 10 to 12% too small with the usual potentials, and 2 to 4% with semicore ones, which free the next s and p shells. With either they were about 4% too small at O, and 3% too large at H. In four cells of amorphous InGaZnO₄, semicore potentials raised In's by 10%, Ga's by 9% and Zn's by 4%. No value here is corrected for that. In five defects' cells with the usual potentials, a cutoff of 600 eV or four k-points moved an element's in r²SCAN by under 1% on average. No larger cell was tried, and no second code has repeated a film.", "lab_check": "Against seven measured couplings of Zn, Ga and O in crystalline oxides and hydroxides, r²SCAN's median miss was 20%, which misses our bar of 15%, LAK's 20% and HSE06's 18%. r²SCAN's were 20 to 26% too small at three Ga, 43% at the one Zn, and up to 17% too large at three O. With semicore potentials, which we tried afterwards, its median miss was 18%. We found none at In or H, or in a film.", "series": "Quadrupole couplings: added H atoms in amorphous In–Ga oxide (In:Ga = 2:1)", "cell": {"name": "cell 5, site 131", "atoms_with_no_defect": "In48 Ga24 O108", "side_Å": 13.2, "film's_density_g/cm³": 6.44}, "charge": "−1", "hydrogen_is": "a hydroxyl", "atoms_within_4_Å_of_the_defect_or_described_below,_by_their_numbers_in_this_cell,_xyz_in_Å": "H 180: 0.00 0.00 0.00; O 161: -0.31 -0.11 -0.91; O 165: -0.54 0.92 2.02; O 150: 0.49 -2.19 0.84; In 25: 0.08 -2.23 -1.22; In 15: -0.91 1.93 -1.41; O 131: 2.32 0.46 1.02; In 29: 1.04 -0.41 2.49; Ga 61: -2.21 0.14 1.75; O 96: -2.61 1.30 0.30; O 104: 0.60 2.85 -0.35; Ga 59: 2.27 2.17 -0.01; O 75: 2.01 -1.69 -1.79; O 110: -2.62 -1.59 1.26; O 88: 2.95 1.14 -1.45; O 153: 0.04 1.02 -3.34; In 42: 1.82 0.01 -3.00; In 43: 3.64 -0.69 -0.30; O 102: -0.49 -1.60 3.35; In 41: -1.26 -3.07 1.97; O 100: -2.71 1.41 -2.36; In 2: 5.03 -3.07 0.40", "about_this_form": ["Its H is bonded as at charge +1, and metals nearby trap the two further electrons. Except in Ga-rich films with no In, such forms nearly always lie over their site's form at +1 in HSE06, even with the Fermi level at the conduction edge.", "The film doesn't go back once this defect is undone, so its changes include a lasting rearrangement."], "nuclei": [{"nucleus": "²H of atom 180", "is": "a hydroxyl's H", "neighbours_(and_how_many_O_each_metal_has)": "nearest O at 0.968 and 2.29 Å; its O has In at 2.18 Å (5 O), In at 2.18 Å (6 O)", "C_Q_MHz": {"r²SCAN": 0.296, "LAK": 0.297, "HSE06": 0.297}, "η": {"r²SCAN": 0.08, "LAK": 0.08, "HSE06": 0.08}}, {"nucleus": "¹⁷O of atom 161", "is": "a hydroxyl's O", "neighbours_(and_how_many_O_each_metal_has)": "In at 2.18 Å (5 O), In at 2.18 Å (6 O); H at 0.968 Å", "from_the_defect_Å": 0.97, "in_the_perfect_film": "In at 2.07 Å (5 O), In at 2.08 Å (5 O), In at 2.24 Å (6 O)", "moved_from_there_Å": 0.4, "in_the_perfect_film_in_r²SCAN": {"C_Q_MHz": -5.16, "η": 0.95}, "C_Q_MHz": {"r²SCAN": 6.98, "LAK": 6.8, "HSE06": 7.17}, "η": {"r²SCAN": 0.84, "LAK": 0.97, "HSE06": 0.78}}, {"nucleus": "¹¹⁵In of atom 43", "is": "a metal with a share of the trapped electrons", "neighbours": "O at 2.20, 2.20, 2.26, 2.27 and 2.42 Å; nearest metal In at 2.84 Å", "from_the_defect_Å": 3.72, "in_the_perfect_film": "O at 2.04, 2.16, 2.16, 2.17, 2.25 and 2.25 Å; nearest metal Ga at 3.08 Å", "moved_from_there_Å": 0.23, "s_electrons_gained_in_r²SCAN": 0.11, "in_the_perfect_film_in_r²SCAN": {"C_Q_MHz": 200, "η": 0.88}, "C_Q_MHz": {"r²SCAN": -209, "LAK": -221, "HSE06": -226}, "η": {"r²SCAN": 0.94, "LAK": 0.9, "HSE06": 0.91}}, {"nucleus": "¹¹⁵In of atom 2", "is": "a metal with a share of the trapped electrons", "neighbours": "O at 2.21, 2.25, 2.31, 2.35 and 2.40 Å; nearest metal In at 2.84 Å", "from_the_defect_Å": 5.91, "in_the_perfect_film": "O at 2.05, 2.08, 2.16, 2.22 and 2.24 Å; nearest metal Ga at 3.12 Å", "moved_from_there_Å": 0.41, "s_electrons_gained_in_r²SCAN": 0.11, "in_the_perfect_film_in_r²SCAN": {"C_Q_MHz": 305, "η": 0.53}, "C_Q_MHz": {"r²SCAN": -229, "LAK": -246, "HSE06": -248}, "η": {"r²SCAN": 0.19, "LAK": 0.18, "HSE06": 0.17}}], "other_atoms_within_4_Å": {"columns": "the atom (and its neighbours), its distance from the defect in Å, C_Q in MHz in the perfect film in r²SCAN, the same here in r²SCAN, LAK and HSE06, and η here in r²SCAN", "rows": ["O 165 (InGa2) 2.28 5.35 5.52 5.24 5.64 0.29", "O 150 (In3Ga) 2.40 -2.14 -2.32 -2.27 -2.31 0.52", "In 25 (5 O) 2.54 203 -256 -253 -272 0.16", "In 15 (6 O, was 5 O) 2.56 234 -306 -305 -324 0.95", "O 131 (In3Ga) 2.58 -2.15 -1.69 -1.64 -1.75 0.88", "In 29 (6 O) 2.73 -160 201 199 210 0.72", "Ga 61 (4 O) 2.82 -16.5 17.8 17.9 18.4 0.98", "O 96 (In3Ga) 2.93 -2.22 2.59 2.47 2.68 0.82", "O 104 (In2Ga) 2.94 4.92 3.85 -3.59 4.02 0.99", "Ga 59 (5 O) 3.14 19.6 15.5 15.6 16.0 0.14", "O 75 (In4) 3.18 -1.80 2.20 2.05 2.37 0.78", "O 110 (In2Ga) 3.31 5.33 5.66 5.21 5.95 0.67", "O 88 (In2Ga2) 3.48 1.57 1.44 1.24 1.62 0.35", "O 153 (In4) 3.49 1.69 -2.30 -2.16 -2.41 0.69", "In 42 (5 O, was 6 O) 3.51 228 171 170 179 0.71", "O 102 (In4) 3.74 -1.55 1.62 1.60 1.64 0.26", "In 41 (6 O) 3.86 143 203 202 214 0.43", "O 100 (In4) 3.86 2.54 2.54 2.37 2.70 0.55"]}, "run_times": ["r²SCAN ground state, with core levels and field gradients, in VASP, 2 runs (180 to 181 atoms): 651 to 672 s each on 16 vCPUs (AMD EPYC).", "LAK ground state, with core levels and field gradients, in VASP (181 atoms): 736 s on 16 vCPUs (AMD EPYC).", "HSE06 ground state, with core levels and field gradients, in VASP (181 atoms): 4,144 s on 16 vCPUs (AMD EPYC)."]}